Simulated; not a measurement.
{"formula": "Pb3BiV3O12", "space_group": "Cc", "property": "the gap and the moments in a hybrid functional", "method": {"name": "a hybrid functional, starting from the crystal as relaxed in r²SCAN", "program": "dft", "settings": {"hybrid": "B3LYP"}, "run_in": "B3LYP", "as_run": ["The DFT code calculated the crystal as relaxed in r²SCAN, with no atom moved, in B3LYP, which has 20% exact exchange at every range, with parameters fitted to molecules."], "in_general": "Bands and any moments are made self-consistent in the hybrid from the ground state's magnetic order, with atoms held and without spin–orbit coupling. The less a crystal screens, the more exact exchange it needs. In our tests against 125 nonmagnetic solids' measured gaps, HSE06 was mostly nearer where PBE0 gave under 5 eV, which averaged 0.5 too wide. PBE0 was nearer above. Beyond 6.5 eV both fell short. The DFT code gives the levels and the moments, and our own scripts find the band edges among them.", "caveats": ["Spin–orbit coupling, which is left out, may narrow this gap. In our tests on 266 insulators with bismuth, pooled over methods from PBE and r²SCAN to hybrids and G₀W₀, it took 0.45 eV off the gap in the median, and up to 1.7.", "The real crystal is cubic, with Pb and Bi mixed on one site. This is an ordered model of it."]}, "notes": ["The DFT code calculated the crystal as relaxed in r²SCAN, with no atom moved, in B3LYP, which has 20% exact exchange at every range, with parameters fitted to molecules."], "values": {"band_gap_by_B3LYP_in_eV": 4.09}, "structure": {"cell": {"a": 10.793, "b": 15.259, "c": 9.339, "beta": 125.29}, "sites": [["Pb", "4a", 0, -0.0011, 0], ["Pb", "4a", 0.0828, 0.4217, 0.3463], ["Pb", "4a", 0.0958, 0.2506, 0.6848], ["Bi", "4a", 0.3375, 0.1646, 0.3456], ["V", "4a", 0.2526, 0.3719, 0.0987], ["V", "4a", 0.3135, 0.0628, 0.9693], ["V", "4a", 0.4429, 0.3104, 0.7148], ["O", "4a", 0.0514, 0.1165, 0.1912], ["O", "4a", 0.068, 0.3469, 0.9228], ["O", "4a", 0.1491, 0.0799, 0.7709], ["O", "4a", 0.2529, 0.3288, 0.5703], ["O", "4a", 0.2594, 0.4041, 0.2769], ["O", "4a", 0.2826, 0.0776, 0.1304], ["O", "4a", 0.3141, 0.4564, 0.037], ["O", "4a", 0.3626, 0.2798, 0.1536], ["O", "4a", 0.3806, 0.0427, 0.4876], ["O", "4a", 0.4449, 0.1335, 0.9941], ["O", "4a", 0.4794, 0.2067, 0.6742], ["O", "4a", 0.4879, 0.3211, 0.9214]], "relaxed_in": "r²SCAN", "starting_structure": "a calculated one from the Materials Project"}, "notes_on_the_results": {"notes": ["Band gap (B3LYP): 4.09 eV, indirect, from the zone-boundary point k = (1, 0, −0.5) to a point near k = (0, 0.5, 0). The least direct gap is 4.21 eV, at a point near k = (0.03, 1, −0.43). Spin–orbit coupling, which is left out, may narrow this gap. In our tests on 266 insulators with bismuth, pooled over methods from PBE and r²SCAN to hybrids and G₀W₀, it took 0.45 eV off the gap in the median, and up to 1.7. r²SCAN's own gap is 2.87 eV, and its least direct gap is 2.97 eV. Here k is in the reciprocal axes of the conventional cell."]}, "run_times": {"this_calculation": ["B3LYP single point with band energies (38 atoms, 3×3×3 k-mesh, bands at 7 k-points): 90 s on 32 vCPUs (AMD EPYC)."]}}